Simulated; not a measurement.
{"formula": "K2SnI2Cl2", "space_group": "C2/m", "property": "relaxed structure and formation energy", "method": {"name": "r²SCAN+rVV10", "program": "our DFT code"}, "notes": ["A learned potential took the relaxation's first steps, and DFT finished it. No distortion of lower symmetry was looked for, except any that an order of spins or orbitals brings, so the crystal may be unstable against one.", "The values with spin–orbit coupling rest on a further run, with no atom moved. All the others leave it out. In our tests on six compounds, our DFT code and VASP differed by 0.01 eV per atom on average in the coupling's effect on the formation energy.", "The hull is built from a list of measured and predicted phases of these elements, in the same method. Most of those were relaxed by a learned potential and then loosely by DFT, which in a few left the potential's cell as it was.", "The formation energy is relative to bcc K, grey Sn, solid I₂ and Cl₂ molecules.", "Our list of phases has no other structure of this formula, so none was compared.", "The gap of a halide in r²SCAN+rVV10 is typically 25 to 35% too narrow, by our tests."], "structure": {"cell": {"a": 15.892, "b": 4.513, "c": 8.426, "beta": 120.88}, "sites": [["K", "4i", 0.1596, 0, 0.6033], ["Sn", "2a", 0, 0, 0], ["I", "4i", 0.4623, 0, 0.229], ["Cl", "4i", 0.1951, 0, 0.2734]], "relaxed_in": "r²SCAN+rVV10", "before_relaxation": {"source": "a calculated one from the Alexandria database", "space_group": "C2/m", "cell": {"a": 16.285, "b": 4.613, "c": 8.545, "beta": 119.94}, "sites": [["K", "4i", 0.1655, 0, 0.6083], ["Sn", "2a", 0, 0, 0], ["I", "4i", 0.466, 0, 0.231], ["Cl", "4i", 0.192, 0, 0.2661]]}}, "values": {"formation_energy_eV_per_atom": -1.487, "energy_above_hull_meV_per_atom": 45, "cohesive_energy_eV_per_atom": 3.04, "band_gap_eV": 2.52, "gap_is_direct": false, "least_direct_gap_eV": 2.67, "density_g_per_cm3": 3.34, "volume_Å3_per_atom": 37.05, "magnetic_order": "none", "formation_energy_with_spin_orbit_eV_per_atom": -1.476, "band_gap_with_spin_orbit_eV": 2.43, "least_direct_gap_with_spin_orbit_eV": 2.56, "dimensions_of_bonding": 3, "is_polar": false, "nearest_neighbours_Å": {"Sn–Cl": 2.75, "K–Cl": 3.01, "Sn–I": 3.22}, "neighbours": {"K": "3 Cl (2 at 3.01 and 1 at 3.11 Å) and 4 I (2 at 3.69 and 2 at 3.84 Å)", "Sn": "2 Cl at 2.75 Å (180° apart) and 4 I at 3.22 Å [SnCl₂I₄ octahedron]", "I": "2 Sn at 3.22 Å (89° apart) and 4 K (2 at 3.69 and 2 at 3.84 Å)", "Cl": "1 Sn at 2.75 Å and 3 K (2 at 3.01 and 1 at 3.11 Å)"}, "lowest_mixture_of_other_formulas": [{"formula": "KCl", "space_group": "Fm-3m", "share_of_atoms": 0.571, "formation_energy_eV_per_atom": -2.288, "structure_is_from": "the Materials Project"}, {"formula": "SnI2", "space_group": "P3m1", "share_of_atoms": 0.429, "formation_energy_eV_per_atom": -0.523, "structure_is_by_analogy": true}], "energy_above_that_mixture_meV_per_atom": 45}, "notes_on_the_results": {"notes": ["Through its 4 I and 2 Cl, Sn shares edges with 2 Sn. That count leaves out K.", "No moments survive from a start with parallel spins.", "The band gap is indirect, from a point near k = (0.97, 0.13, −0.52) to the zone-boundary point k = (0, 0, 0.5). The least direct gap lies at the zone-boundary point k = (1, 0, −0.5). Here k is in the reciprocal axes of the conventional cell."], "on_the_method": {"known_error": "On compounds with a large volume per atom in our tests, it missed measured formation enthalpies by 0.06 eV per atom and volumes by 1.7% on average. Its competing phases and elements may have used any of our builds. Put on one zero, their energies agreed within 0.13 meV per atom in nine of ten, but about one magnetic run in fifty ended in another state."}}, "run_times": {"relaxation_and_ground_state": ["The learned potential PET-MAD, first guess at the structure, which DFT may not use (7 atoms): 16 s on 4 vCPUs (Intel Xeon).", "Our DFT code, r²SCAN+rVV10 single point, 2 runs (7 atoms): 7 s (24 k-points) and 15 s (45 k-points, spin-polarised) on 4 vCPUs (Intel Xeon).", "Our DFT code, r²SCAN+rVV10 relaxation (7 atoms, 45 k-points, 6 steps): 15 s on 4 vCPUs (Intel Xeon).", "Our DFT code, r²SCAN+rVV10 relaxation (7 atoms, 144 k-points, 4 steps): 11 s on 16 vCPUs (Intel Xeon).", "Our DFT code, r²SCAN+rVV10 single point with band energies (7 atoms, 45 k-points, bands at 91 k-points): 8 s on 16 vCPUs (Intel Xeon).", "Our DFT code, r²SCAN+rVV10 single point with band energies, 2 runs (7 atoms, 45 k-points): 9 s (bands at 15 k-points) and 12 s (bands at 48 k-points) on 4 vCPUs (Intel Xeon).", "Our DFT code, r²SCAN+rVV10+SOC single point with band energies (7 atoms, 24 k-points, bands at 12 k-points): 5 s on 16 vCPUs (Intel Xeon).", "Together these used 11 vCPU-minutes."]}}